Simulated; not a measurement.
{"formula": "ZnGa3ON3", "space_group": "P1", "property": "point defect", "of": {"defect": "Si on Ga's site", "site": ["Ga", "1a", 0.1579, 0.8303, 0.7543]}, "method": {"name": "HSE06 supercell at one k-point, with the atoms held where r²SCAN left them after a search in PBEsol, and corrected for its size", "program": "VASP 6.6.1, with our DFT code for the band gap and the permittivities, and pydefect 0.10.1 for the correction"}, "notes": ["Only the nearest neighbours are listed, so longer bonds may be left out.", "The remaining notes are on the crystal's structure and ground state.", "The gap of an oxide of Zn, Cd, In or tetravalent Sn in r²SCAN is often half the real one."], "caution": "Some of these results are doubtful; see the notes after them.", "values": {"host_band_gap_eV": 2.61, "stable_charges": [1, 0], "further_charges_may_be_stable": true, "transition_levels": [{"charges": "+1/0", "above_valence_band_eV": 2.58, "below_conduction_band_eV": 0.03, "kind": "shallow donor"}]}, "structure": {"cell": {"a": 6.395, "b": 6.395, "c": 10.393, "alpha": 90.03, "beta": 90.05, "gamma": 119.99}, "sites": [["Zn", "1a", 0, 0, 0], ["Zn", "1a", 0.1609, 0.8238, 0.2469], ["Zn", "1a", 0.4902, 0.496, 0.4992], ["Zn", "1a", 0.6615, 0.8387, 0.7503], ["Ga", "1a", 0.1494, 0.3239, 0.7559], ["Ga", "1a", 0.1569, 0.3376, 0.2557], ["Ga", "1a", 0.1579, 0.8303, 0.7543], ["Ga", "1a", 0.4832, 0.9973, 0.0055], ["Ga", "1a", 0.4829, 0.487, 0.0044], ["Ga", "1a", 0.5011, 0.0031, 0.5057], ["Ga", "1a", 0.6481, 0.828, 0.2561], ["Ga", "1a", 0.6577, 0.3231, 0.7541], ["Ga", "1a", 0.6584, 0.3285, 0.2543], ["Ga", "1a", 0.983, 0.4841, 0.5039], ["Ga", "1a", 0.985, 0.0023, 0.5061], ["Ga", "1a", 0.9913, 0.4963, 0.0042], ["O", "1a", 0.1554, 0.8286, 0.4501], ["O", "1a", 0.4846, 0.4846, 0.7016], ["O", "1a", 0.6442, 0.8216, 0.9498], ["O", "1a", 0.9831, 1.0011, 0.1995], ["N", "1a", 0.1498, 0.326, 0.4403], ["N", "1a", 0.1599, 0.338, 0.9402], ["N", "1a", 0.16, 0.8228, 0.9407], ["N", "1a", 0.4841, 0.9993, 0.69], ["N", "1a", 0.4898, 0.4957, 0.1915], ["N", "1a", 0.4992, 0.0016, 0.1899], ["N", "1a", 0.6564, 0.3294, 0.9406], ["N", "1a", 0.6594, 0.3262, 0.4404], ["N", "1a", 0.6602, 0.8367, 0.441], ["N", "1a", 0.9837, 0.4865, 0.19], ["N", "1a", 0.9896, 0.4962, 0.6905], ["N", "1a", 0.9998, 0.9996, 0.6908]], "relaxed_in": "r²SCAN", "starting_structure": "a calculated one from the Open Quantum Materials Database"}, "ground_state": {"method": "r²SCAN", "program": "our DFT code", "energy_above_hull_meV_per_atom": 32, "magnetic_order": "none"}, "notes_on_the_results": {"notes": ["Charges from +1 to −1 were calculated, in a supercell of 96 atoms whose images lie 11.1 Å apart. There, at one mean-value k-point, away from Γ, VASP relaxed ten defect structures with PBEsol, and then, with r²SCAN, the best at each charge that the defect held. A relaxation stops, often at its first step in the second functional, once it is predicted to gain under 4 meV more in the first or 8 meV in the second, and that gain is counted. One that runs out of steps may have up to 50 meV left. The size correction (after Kumagai and Oba) uses a static permittivity of 9.6 to 10.9 by axis. Of three sites it is on the one that is lowest at a charge of +1, by 0.31 and 0.31 eV in PBEsol. Its other charges were started only there, and on another site its levels may differ. Of the twelve sites that Ga has, only three were calculated.", "VASP then ran HSE06 on two of the defect's structures and on the perfect cell, with the atoms held. Those are the states that were stable in r²SCAN or might become so, and the hybrid hasn't tested any other charge. The valence-band top is the perfect cell's highest level, moved by r²SCAN's step from its k-point to the true top, and the gap of 2.6 eV is HSE06's by our DFT code.", "As the Fermi level rises through the gap, the defect's charge goes from +1 to 0. (+1/0) is shallow: no deeper state of its electron was found, and a hydrogen-like model with a calculated band mass of 0.19 free-electron masses binds it by roughly 0.026 eV. No negative state was found to be stable in the gap.", "Counting from the valence-band top, the study from r²SCAN's energies, in the same gap, has (+1/0) shallow, about 0.026 eV from the conduction-band bottom by a hydrogen-like model.", "At a charge of +1, it has 4 N at 1.76 to 1.80 Å, where Ga had 4 N at 1.93 to 1.96 Å.", "In HSE06 some of the charge is in a band at a charge of 0, so that state is left out.", "At a charge of −1 the extra electrons spread widely from each of the search's usual starting structures that settled in PBEsol, whose conduction band lies too low. So three distorted starting structures were relaxed again at a k-point where that band lies 0.74 eV higher. None gave a settled structure with those electrons localised in the gap. A DX centre isn't ruled out.", "These further numbers aren't settled. A state at a charge of 0 isn't counted, since some of the charge is in a band. If it is counted, then by HSE06's own states, at +1 and 0, (+1/0) lies 0.68 eV inside the conduction band. The energy of so spread an electron depends on the cell. At its one k-point, the perfect crystal's lowest empty level lies 1.01 eV above the conduction-band bottom, and the electron gains up to 0.12 eV by exchange with itself.", "A shallow level's depth isn't the hybrid's own, since the model takes its mass and permittivity from the study in r²SCAN. HSE06 often makes so wide a gap too narrow, by a few tenths of an eV or, in the widest, by over 2 eV, so levels may lie further from one edge or both than is given, and one just inside the true gap may be missed."], "on_the_method": {"known_error": "Twenty donors' levels were 0.13 eV from measured ones on average, but the eight deeper than 0.1 eV were 0.3 off and the worst 1.2."}}, "run_times": {"this_property": ["Our DFT code, r²SCAN single point (32 atoms, 32 k-points): 27 s on 4 vCPUs (Intel Xeon 6975P-C).", "Our DFT code, HSE06 single point (32 atoms, 32 k-points): 8.1 min on 16 vCPUs (AMD EPYC).", "Our DFT code, r²SCAN single point with band energies (32 atoms, 60 k-points, bands at 4 k-points): 56 s on 16 vCPUs (Intel Xeon).", "Our DFT code, r²SCAN DFPT Γ-point phonons, permittivity and Born charges with their ground state (32 atoms, 60 k-points, 120-point k-mesh for the density and further k-points of its own for the field's response): 13 min on 16 vCPUs (AMD EPYC).", "pydefect, finite-size charge corrections, 10 runs: 2 to 3 s each on 4 vCPUs, summing to 26 s.", "Its runs, timed or not, include those on the perfect crystal, and the semilocal search for the defect's structures."]}}